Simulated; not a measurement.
{"material": "amorphous Ti₆₀Zr₂₈Mg₁₂ oxide", "family": "amorphous high-κ oxides", "design": {"base": "Ti", "second": "Mg", "second_percent": 12, "third": "Zr", "third_percent": 28, "fourth": null, "fourth_percent": 0, "nitrogen": 0}, "nominal_atomic_percent": {"Mg": 4.17, "O": 65.28, "Ti": 20.83, "Zr": 9.72}, "method": "The learned potential PET-MAD-S 1.6 cooled 6 melts of about 101 atoms (starting temperature 3300 to 4000 K) at 73 to 89 K/ps, with its pressure corrected to DFT's, to 45% of their starting temperature, and then to 300 K in a few ps. r²SCAN+rVV10 then relaxed each glass's atoms and volume at 0 K. Springs kept the hot anions from pairing. So fast a quench leaves more disorder than a real glass has, and the composition may really crystallise or unmix. VASP then calculated the cells in r²SCAN+rVV10 at one k-point, without spin. A cell counts as relaxed if no force is over 0.15 eV/Å. A learned potential proposes how the ions follow a strain or a field, and directions in which it slides are pinned. That can leave one cell's modulus a fifth too high. The moduli are Voigt's averages, an upper bound. Neighbours are counted within 1.32 times the cation's usual distance to its three nearest anions, and their means are over the cations. The mean bond length averages each kind of bond's median. The formation energy is from the elements' crystals and molecules, whose runs had their own cutoff and k-meshes, with no correction. The electrons' responses are plain r²SCAN's. The spectrum is of independent electrons on a finer mesh, with the empty bands raised by HSE06's shift. Tauc's line is fitted where α is 30,000 to 200,000 per cm, and no gap is given where it ends well below the cells' lowest transitions. The index is at 633 nm, from ε∞ in a finite field, with that spectrum's dispersion.", "check_against_measurements": {"summary": "Against measurements on dense films and bulk glasses of oxides and oxynitrides, this method's mean error, and its root-mean-square error in a change, were: density 1% low and 5% (45 cases); Young's modulus 18% low and 21% (29 cases); index 1% high and 3% (34 cases); dielectric constant κ 3% low and 37% (76 cases); Tauc gap 13% low and 23% (31 cases, and 1 with no value). Over amorphous materials of all sorts, they were 1% high and 2% for 50 bond lengths, and 1% high and 13% for 53 coordination numbers. No formation energy or thermal conductivity was compared.", "properties": {"density": {"bar": "met", "least_change_taken_as_resolved": "12%"}, "Young's modulus": {"bar": "missed, with an error in a change of 21% (23% among films), against a bar of 11% and 64% for predicting no change", "least_change_taken_as_resolved": "26%"}, "refractive index": {"bar": "missed, with an error in a change of 4.1% among films, against a bar of 3.5% and 19% for predicting no change", "least_change_taken_as_resolved": "7%"}, "dielectric constant κ": {"bar": "missed, with an error in a change of 37% (45% among films), against a bar of 15% and 90% for predicting no change", "least_change_taken_as_resolved": "57%"}, "Tauc gap": {"bar": "missed, with an error in a change of 23%, against a bar of 9% and 39% for predicting no change", "least_change_taken_as_resolved": "26%"}, "mean bond length": {"bar": "missed, with an error in a change of 2.7% among films, against a bar of 2% and 22% for predicting no change", "least_change_taken_as_resolved": "4%"}, "mean coordination number": {"bar": "missed, with an error in a change of 13% (15% among films), against a bar of 10% and 69% for predicting no change", "least_change_taken_as_resolved": "17%"}}}, "density_g_per_cm3": {"mean": 4.377, "standard_error": 0.033, "cells": 6}, "youngs_modulus_gpa": {"mean": 130.893, "standard_error": 3.653, "cells": 6}, "refractive_index": {"mean": 2.29, "standard_error": 0.014, "cells": 4}, "static_dielectric_constant": {"mean": 24.861, "standard_error": 1.013, "cells": 4}, "tauc_gap_ev": {"mean": 4.194, "standard_error": 0.057, "cells": 4}, "mean_coordination": {"mean": 5.976, "standard_error": 0.044, "cells": 6}, "mean_bond_length_angstrom": {"mean": 2.018, "standard_error": 0.002, "cells": 6}, "formation_energy_ev_per_atom": {"mean": -3.384, "standard_error": 0.004, "cells": 6}, "reuss_lower_bound_on_youngs_modulus_gpa": 117.58, "neighbours": {"Mg": {"O": {"number": 5.6, "median_distance_angstrom": 2.075}}, "O": {"Mg": {"number": 0.354, "median_distance_angstrom": 2.075}, "Ti": {"number": 1.797, "median_distance_angstrom": 1.936}, "Zr": {"number": 1.025, "median_distance_angstrom": 2.143}}, "Ti": {"O": {"number": 5.635, "median_distance_angstrom": 1.936}}, "Zr": {"O": {"number": 6.864, "median_distance_angstrom": 2.143}}}, "spectrum": {"note": "Near and below the gap it includes the defect states that so fast a quench leaves.", "photon_energy_ev": [3.2, 3.7, 4.2, 4.7, 5.2, 5.7, 6.2, 6.7, 7.2], "epsilon_2": [0.0, 0.0, 0.045, 0.928, 3.179, 5.243, 5.649, 5.624, 5.567]}, "notes_on_the_results": {"remarks": ["HSE06's highest filled and lowest empty levels at Γ, which may be a defect's, lie 4.19, 4.20, 4.25, 4.10 eV apart in the cells. It puts the six levels on each side of the gap 1.20 eV further apart, on average, than r²SCAN does.", "Tauc's line is fitted to the cells' mean r²SCAN spectrum of independent electrons, raised by that much, where α is 30,000 to 200,000 cm⁻¹. α first reaches 10,000 cm⁻¹ at 4.30 eV and 100,000 cm⁻¹ at 4.80 eV.", "The cells' own indices are 2.306, 2.322, 2.268, 2.263, and those cells' mean density is 4.386 g/cm³."]}, "run_times": ["melt and quench on the learned potential PET-MAD-S 1.6, 6 runs (100 to 101 atoms): 7,414 to 9,307 s each on 4 vCPUs (AMD EPYC).", "r²SCAN+rVV10 relaxation in VASP, 6 runs (100 to 101 atoms): 390 to 3,364 s each on 16 vCPUs (AMD EPYC, Intel Xeon).", "r²SCAN response to a field in VASP, 4 runs (100 to 101 atoms): 2,305 to 2,585 s each on 16 vCPUs (AMD EPYC).", "r²SCAN+rVV10 force constants in VASP, 4 runs (100 to 101 atoms): 858 to 982 s each on 16 vCPUs (AMD EPYC).", "r²SCAN+rVV10 elastic constants in VASP, 6 runs (100 to 101 atoms): 927 to 2,289 s each on 16 vCPUs (AMD EPYC, Intel Xeon).", "HSE06 levels in VASP, 4 runs (100 to 101 atoms): 302 to 432 s each on 16 vCPUs (AMD EPYC).", "r²SCAN optical spectrum in VASP, 4 runs (100 to 101 atoms): 631 to 1,123 s each on 16 vCPUs (AMD EPYC, Intel Xeon)."]}